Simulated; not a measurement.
{"formula": "Sc2RhSn", "space_group": "P4/mmm", "property": "plasma frequency and Fermi velocity", "method": {"name": "r²SCAN", "program": "The DFT code and BoltzTraP2 26.3.1", "known_error": "In our tests on 28 metals, its plasma frequencies missed the measured ones by 13% in the median and were mostly too high, most of all in the magnets Fe and FeSn, at 1.7 and 2.6 times the measured."}, "notes": ["BoltzTraP2 interpolated the bands from 234 irreducible k-points. The sums over the Fermi surface are at 300 K, without spin–orbit coupling. The plasma frequency is Drude's, unscreened. All electrons are taken to have one mean free path λ, which isn't calculated. Correlations that make electrons heavier are left out."], "values": {"plasma_frequency_eV": 4.02, "rms_fermi_velocity_1e5_m_per_s": 4.94, "resistivity_times_mean_free_path_1e-16_ohm_m2": 16.1, "lowest_plasma_frequency_eV": 3.86, "highest_plasma_frequency_eV": 4.31, "resistivity_times_mean_free_path_along_best_axis_1e-16_ohm_m2": 14.5, "resistivity_times_mean_free_path_along_worst_axis_1e-16_ohm_m2": 16.9}, "structure": {"cell": {"a": 3.2, "c": 7.665}, "sites": [["Sc", "2g", 0, 0, 0.2129], ["Rh", "1c", 0.5, 0.5, 0], ["Sn", "1d", 0.5, 0.5, 0.5]], "relaxed_in": "r²SCAN", "starting_structure": "a calculated one from the Alexandria database"}, "ground_state": {"method": "r²SCAN", "program": "dft", "energy_above_hull_meV_per_atom": 96, "magnetic_order": "none"}, "notes_on_the_results": {"notes": ["The plasma frequency is 3.86 eV in the ab plane and 4.31 along c, with a root mean square of 4.02. On their own k-mesh, these sums have 0.50 states per eV and atom at the Fermi level.", "The resistivity times λ is 16.9 × 10⁻¹⁶ Ω m² in the ab plane and 14.5 along c, with a harmonic mean of 16.1."]}, "run_times": {"this_property": ["r²SCAN single point with band energies, 3 runs (4 atoms, 576 k-points): from 10 s (bands at 105 k-points) to 17 s (bands at 320 k-points) on 4 vCPUs, summing to 40 s.", "BoltzTraP2, band interpolation and Boltzmann transport, 2 runs (4 atoms): 7 s (3 bands, 105 irreducible k-points) and 7 s (4 bands, 234 irreducible k-points) on 4 vCPUs (Intel Xeon).", "Together these used 3.6 vCPU-minutes."]}}